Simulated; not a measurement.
{"series": "A molecule breaks one of a surface atom's bonds (the etchant: HF; the proton's relay: none; the surface: Si₀.₅Ge₀.₅(100)-(2×1), with one H on each dimer atom; the site: 3; the atom's end groups: F; the atom's bonds to the solid: 3; the kind of bond: one to the solid)", "what_changes": "the bond", "about": "These values are gathered from the members' own records, and the series may have further members that aren't given here. A pair of members is compared in the methods that have both. The methods disagree on it if two put it in opposite orders, each by more than any stated margin, and it's otherwise too close to tell if one is within that margin. Signs are counted likewise. A percentage is null where the mean size is within the margin. Agreement between methods doesn't show that they're right.", "quantities": [{"quantity": "the barrier from the lowest earlier minimum on the surface to the saddle, in eV", "methods_and_checks": ["Plane-wave PAW DFT on slabs in the DFT code, with no zero-point terms. A learned potential proposed the structures, r²SCAN+rVV10 converged them, and any other method is a single point on those. Where 17 saddles from the same search were set against experiments, mostly for small molecules on silicon and metals, r²SCAN+rVV10's energy from the gas was off by 0.38 eV on average (70% of their mean size), and too low in 16. Against seven measured activation energies of eliminations from silanes, halodisilanes and germanes in the gas, r²SCAN+rVV10 with zero-point terms was off by 0.18 eV on average (8%), and missed our mark on the changes between like reactions (0.28 eV off, or about 100% of their mean size). On those molecules ωB97M-V (7%) and CCSD(T) (5%) met our marks. The highest step of one atom's removal didn't predict the measured activation energies of eight whole etches of Si and SiO₂, and missed our mark. Three of those, all by halogens or their atoms, had a stage for which no path to a stable product was found, and the other five were off by 0.8 eV on average (about 80%). RPBE has no dispersion term, so can put a state that dispersion binds, as it does a large adsorbed molecule, far too high. The methods' agreement is therefore also counted without it."], "members": [{"member": "to *Si (a back bond)", "note": "Its own record lists a doubt.", "r²SCAN+rVV10": 1.82, "HSE06-D3(BJ)": 1.98, "rev-vdW-DF2": 1.75, "RPBE": 1.78, "ωB97M-V": 2.07}, {"member": "to *SiH (a dimer bond)", "note": "Its own record lists a doubt.", "r²SCAN+rVV10": 1.64, "HSE06-D3(BJ)": 1.7, "rev-vdW-DF2": 1.53, "RPBE": 1.57, "ωB97M-V": 1.83}], "agreement": {"margin": 0.03, "all methods but RPBE": {"on_each_member's_sign": {"agree": 2, "disagree": 0}, "on_each_pair's_order": {"agree": 1, "disagree": 0}}, "all methods": {"on_each_member's_sign": {"agree": 2, "disagree": 0}, "on_each_pair's_order": {"agree": 1, "disagree": 0}}, "HSE06-D3(BJ) against r²SCAN+rVV10": {"on_each_member's_sign": {"agree": 2, "disagree": 0}, "on_each_pair's_order": {"agree": 1, "disagree": 0}, "mean_difference": 0.11, "mean_absolute_difference_as_percent_of_the_mean_size": 6.4, "mean_absolute_difference_in_changes_between_members_as_percent_of_their_mean_size": 55.6}, "rev-vdW-DF2 against r²SCAN+rVV10": {"on_each_member's_sign": {"agree": 2, "disagree": 0}, "on_each_pair's_order": {"agree": 1, "disagree": 0}, "mean_difference": -0.09, "mean_absolute_difference_as_percent_of_the_mean_size": 5.2, "mean_absolute_difference_in_changes_between_members_as_percent_of_their_mean_size": 22.2}, "ωB97M-V against r²SCAN+rVV10": {"on_each_member's_sign": {"agree": 2, "disagree": 0}, "on_each_pair's_order": {"agree": 1, "disagree": 0}, "mean_difference": 0.22, "mean_absolute_difference_as_percent_of_the_mean_size": 12.7, "mean_absolute_difference_in_changes_between_members_as_percent_of_their_mean_size": 33.3}, "RPBE against r²SCAN+rVV10": {"on_each_member's_sign": {"agree": 2, "disagree": 0}, "on_each_pair's_order": {"agree": 1, "disagree": 0}, "mean_difference": -0.055, "mean_absolute_difference_as_percent_of_the_mean_size": 3.2, "mean_absolute_difference_in_changes_between_members_as_percent_of_their_mean_size": 16.7}}}, {"quantity": "the largest rise on the whole way from the reactants to the products, any desorption included, in eV", "methods_and_checks": ["Plane-wave PAW DFT on slabs in the DFT code, with no zero-point terms. A learned potential proposed the structures, r²SCAN+rVV10 converged them, and any other method is a single point on those. Where 17 saddles from the same search were set against experiments, mostly for small molecules on silicon and metals, r²SCAN+rVV10's energy from the gas was off by 0.38 eV on average (70% of their mean size), and too low in 16. Against seven measured activation energies of eliminations from silanes, halodisilanes and germanes in the gas, r²SCAN+rVV10 with zero-point terms was off by 0.18 eV on average (8%), and missed our mark on the changes between like reactions (0.28 eV off, or about 100% of their mean size). On those molecules ωB97M-V (7%) and CCSD(T) (5%) met our marks. The highest step of one atom's removal didn't predict the measured activation energies of eight whole etches of Si and SiO₂, and missed our mark. Three of those, all by halogens or their atoms, had a stage for which no path to a stable product was found, and the other five were off by 0.8 eV on average (about 80%). RPBE has no dispersion term, so can put a state that dispersion binds, as it does a large adsorbed molecule, far too high. The methods' agreement is therefore also counted without it."], "members": [{"member": "to *Si (a back bond)", "note": "Its own record lists a doubt.", "r²SCAN+rVV10": 1.82, "HSE06-D3(BJ)": 1.98, "rev-vdW-DF2": 1.75, "RPBE": 1.78, "ωB97M-V": 2.07}, {"member": "to *SiH (a dimer bond)", "note": "Its own record lists a doubt.", "r²SCAN+rVV10": 1.64, "HSE06-D3(BJ)": 1.7, "rev-vdW-DF2": 1.53, "RPBE": 1.57, "ωB97M-V": 1.83}], "agreement": {"margin": 0.03, "all methods but RPBE": {"on_each_member's_sign": {"agree": 2, "disagree": 0}, "on_each_pair's_order": {"agree": 1, "disagree": 0}}, "all methods": {"on_each_member's_sign": {"agree": 2, "disagree": 0}, "on_each_pair's_order": {"agree": 1, "disagree": 0}}, "HSE06-D3(BJ) against r²SCAN+rVV10": {"on_each_member's_sign": {"agree": 2, "disagree": 0}, "on_each_pair's_order": {"agree": 1, "disagree": 0}, "mean_difference": 0.11, "mean_absolute_difference_as_percent_of_the_mean_size": 6.4, "mean_absolute_difference_in_changes_between_members_as_percent_of_their_mean_size": 55.6}, "rev-vdW-DF2 against r²SCAN+rVV10": {"on_each_member's_sign": {"agree": 2, "disagree": 0}, "on_each_pair's_order": {"agree": 1, "disagree": 0}, "mean_difference": -0.09, "mean_absolute_difference_as_percent_of_the_mean_size": 5.2, "mean_absolute_difference_in_changes_between_members_as_percent_of_their_mean_size": 22.2}, "ωB97M-V against r²SCAN+rVV10": {"on_each_member's_sign": {"agree": 2, "disagree": 0}, "on_each_pair's_order": {"agree": 1, "disagree": 0}, "mean_difference": 0.22, "mean_absolute_difference_as_percent_of_the_mean_size": 12.7, "mean_absolute_difference_in_changes_between_members_as_percent_of_their_mean_size": 33.3}, "RPBE against r²SCAN+rVV10": {"on_each_member's_sign": {"agree": 2, "disagree": 0}, "on_each_pair's_order": {"agree": 1, "disagree": 0}, "mean_difference": -0.055, "mean_absolute_difference_as_percent_of_the_mean_size": 3.2, "mean_absolute_difference_in_changes_between_members_as_percent_of_their_mean_size": 16.7}}}, {"quantity": "the saddle's energy from the gas, in eV", "methods_and_checks": ["Plane-wave PAW DFT on slabs in the DFT code, with no zero-point terms. A learned potential proposed the structures, r²SCAN+rVV10 converged them, and any other method is a single point on those. Where 17 saddles from the same search were set against experiments, mostly for small molecules on silicon and metals, r²SCAN+rVV10's energy from the gas was off by 0.38 eV on average (70% of their mean size), and too low in 16. Against seven measured activation energies of eliminations from silanes, halodisilanes and germanes in the gas, r²SCAN+rVV10 with zero-point terms was off by 0.18 eV on average (8%), and missed our mark on the changes between like reactions (0.28 eV off, or about 100% of their mean size). On those molecules ωB97M-V (7%) and CCSD(T) (5%) met our marks. The highest step of one atom's removal didn't predict the measured activation energies of eight whole etches of Si and SiO₂, and missed our mark. Three of those, all by halogens or their atoms, had a stage for which no path to a stable product was found, and the other five were off by 0.8 eV on average (about 80%). RPBE has no dispersion term, so can put a state that dispersion binds, as it does a large adsorbed molecule, far too high. The methods' agreement is therefore also counted without it."], "members": [{"member": "to *Si (a back bond)", "note": "Its own record lists a doubt.", "r²SCAN+rVV10": 1.26, "HSE06-D3(BJ)": 1.49, "rev-vdW-DF2": 1.24, "RPBE": 1.59, "ωB97M-V": 1.52}, {"member": "to *SiH (a dimer bond)", "note": "Its own record lists a doubt.", "r²SCAN+rVV10": 1.08, "HSE06-D3(BJ)": 1.22, "rev-vdW-DF2": 1.02, "RPBE": 1.37, "ωB97M-V": 1.28}], "agreement": {"margin": 0.03, "all methods but RPBE": {"on_each_member's_sign": {"agree": 2, "disagree": 0}, "on_each_pair's_order": {"agree": 1, "disagree": 0}}, "all methods": {"on_each_member's_sign": {"agree": 2, "disagree": 0}, "on_each_pair's_order": {"agree": 1, "disagree": 0}}, "HSE06-D3(BJ) against r²SCAN+rVV10": {"on_each_member's_sign": {"agree": 2, "disagree": 0}, "on_each_pair's_order": {"agree": 1, "disagree": 0}, "mean_difference": 0.185, "mean_absolute_difference_as_percent_of_the_mean_size": 15.8, "mean_absolute_difference_in_changes_between_members_as_percent_of_their_mean_size": 50.0}, "rev-vdW-DF2 against r²SCAN+rVV10": {"on_each_member's_sign": {"agree": 2, "disagree": 0}, "on_each_pair's_order": {"agree": 1, "disagree": 0}, "mean_difference": -0.04, "mean_absolute_difference_as_percent_of_the_mean_size": 3.4, "mean_absolute_difference_in_changes_between_members_as_percent_of_their_mean_size": 22.2}, "ωB97M-V against r²SCAN+rVV10": {"on_each_member's_sign": {"agree": 2, "disagree": 0}, "on_each_pair's_order": {"agree": 1, "disagree": 0}, "mean_difference": 0.23, "mean_absolute_difference_as_percent_of_the_mean_size": 19.7, "mean_absolute_difference_in_changes_between_members_as_percent_of_their_mean_size": 33.3}, "RPBE against r²SCAN+rVV10": {"on_each_member's_sign": {"agree": 2, "disagree": 0}, "on_each_pair's_order": {"agree": 1, "disagree": 0}, "mean_difference": 0.31, "mean_absolute_difference_as_percent_of_the_mean_size": 26.5, "mean_absolute_difference_in_changes_between_members_as_percent_of_their_mean_size": 22.2}}}, {"quantity": "the adsorption energy, in eV", "methods_and_checks": ["Plane-wave PAW DFT on slabs in the DFT code, with no zero-point terms. A learned potential proposed the structures, r²SCAN+rVV10 converged them, and any other method is a single point on those. Where 17 saddles from the same search were set against experiments, mostly for small molecules on silicon and metals, r²SCAN+rVV10's energy from the gas was off by 0.38 eV on average (70% of their mean size), and too low in 16. Against seven measured activation energies of eliminations from silanes, halodisilanes and germanes in the gas, r²SCAN+rVV10 with zero-point terms was off by 0.18 eV on average (8%), and missed our mark on the changes between like reactions (0.28 eV off, or about 100% of their mean size). On those molecules ωB97M-V (7%) and CCSD(T) (5%) met our marks. The highest step of one atom's removal didn't predict the measured activation energies of eight whole etches of Si and SiO₂, and missed our mark. Three of those, all by halogens or their atoms, had a stage for which no path to a stable product was found, and the other five were off by 0.8 eV on average (about 80%). RPBE has no dispersion term, so can put a state that dispersion binds, as it does a large adsorbed molecule, far too high. The methods' agreement is therefore also counted without it."], "members": [{"member": "to *Si (a back bond)", "note": "Its own record lists a doubt.", "r²SCAN+rVV10": -0.56, "HSE06-D3(BJ)": -0.49, "rev-vdW-DF2": -0.51, "RPBE": -0.19, "ωB97M-V": -0.55}, {"member": "to *SiH (a dimer bond)", "note": "Its own record lists a doubt.", "r²SCAN+rVV10": -0.56, "HSE06-D3(BJ)": -0.49, "rev-vdW-DF2": -0.51, "RPBE": -0.2, "ωB97M-V": -0.55}], "agreement": {"margin": 0.03, "all methods but RPBE": {"on_each_member's_sign": {"agree": 2, "disagree": 0}, "on_each_pair's_order": {"agree": 0, "disagree": 0, "too_close_to_tell": 1}}, "all methods": {"on_each_member's_sign": {"agree": 2, "disagree": 0}, "on_each_pair's_order": {"agree": 0, "disagree": 0, "too_close_to_tell": 1}}, "HSE06-D3(BJ) against r²SCAN+rVV10": {"on_each_member's_sign": {"agree": 2, "disagree": 0}, "on_each_pair's_order": {"agree": 0, "disagree": 0, "too_close_to_tell": 1}, "mean_difference": 0.07, "mean_absolute_difference_as_percent_of_the_mean_size": 12.5, "mean_absolute_difference_in_changes_between_members_as_percent_of_their_mean_size": null}, "rev-vdW-DF2 against r²SCAN+rVV10": {"on_each_member's_sign": {"agree": 2, "disagree": 0}, "on_each_pair's_order": {"agree": 0, "disagree": 0, "too_close_to_tell": 1}, "mean_difference": 0.05, "mean_absolute_difference_as_percent_of_the_mean_size": 8.9, "mean_absolute_difference_in_changes_between_members_as_percent_of_their_mean_size": null}, "ωB97M-V against r²SCAN+rVV10": {"on_each_member's_sign": {"agree": 2, "disagree": 0}, "on_each_pair's_order": {"agree": 0, "disagree": 0, "too_close_to_tell": 1}, "mean_difference": 0.01, "mean_absolute_difference_as_percent_of_the_mean_size": 1.8, "mean_absolute_difference_in_changes_between_members_as_percent_of_their_mean_size": null}, "RPBE against r²SCAN+rVV10": {"on_each_member's_sign": {"agree": 2, "disagree": 0}, "on_each_pair's_order": {"agree": 0, "disagree": 0, "too_close_to_tell": 1}, "mean_difference": 0.365, "mean_absolute_difference_as_percent_of_the_mean_size": 65.2, "mean_absolute_difference_in_changes_between_members_as_percent_of_their_mean_size": null}}}, {"quantity": "the reaction energy, in eV", "methods_and_checks": ["Plane-wave PAW DFT on slabs in the DFT code, with no zero-point terms. A learned potential proposed the structures, r²SCAN+rVV10 converged them, and any other method is a single point on those. Where 17 saddles from the same search were set against experiments, mostly for small molecules on silicon and metals, r²SCAN+rVV10's energy from the gas was off by 0.38 eV on average (70% of their mean size), and too low in 16. Against seven measured activation energies of eliminations from silanes, halodisilanes and germanes in the gas, r²SCAN+rVV10 with zero-point terms was off by 0.18 eV on average (8%), and missed our mark on the changes between like reactions (0.28 eV off, or about 100% of their mean size). On those molecules ωB97M-V (7%) and CCSD(T) (5%) met our marks. The highest step of one atom's removal didn't predict the measured activation energies of eight whole etches of Si and SiO₂, and missed our mark. Three of those, all by halogens or their atoms, had a stage for which no path to a stable product was found, and the other five were off by 0.8 eV on average (about 80%). RPBE has no dispersion term, so can put a state that dispersion binds, as it does a large adsorbed molecule, far too high. The methods' agreement is therefore also counted without it."], "members": [{"member": "to *Si (a back bond)", "note": "Its own record lists a doubt.", "r²SCAN+rVV10": -0.15, "HSE06-D3(BJ)": 0.08, "rev-vdW-DF2": -0.06, "RPBE": 0.29, "ωB97M-V": -0.12}, {"member": "to *SiH (a dimer bond)", "note": "Its own record lists a doubt.", "r²SCAN+rVV10": -0.77, "HSE06-D3(BJ)": -0.57, "rev-vdW-DF2": -0.64, "RPBE": -0.23, "ωB97M-V": -0.8}], "agreement": {"margin": 0.03, "all methods but RPBE": {"on_each_member's_sign": {"agree": 1, "disagree": 1}, "on_each_pair's_order": {"agree": 1, "disagree": 0}}, "all methods": {"on_each_member's_sign": {"agree": 1, "disagree": 1}, "on_each_pair's_order": {"agree": 1, "disagree": 0}}, "HSE06-D3(BJ) against r²SCAN+rVV10": {"on_each_member's_sign": {"agree": 1, "disagree": 1}, "on_each_pair's_order": {"agree": 1, "disagree": 0}, "mean_difference": 0.215, "mean_absolute_difference_as_percent_of_the_mean_size": 46.7, "mean_absolute_difference_in_changes_between_members_as_percent_of_their_mean_size": 4.8}, "rev-vdW-DF2 against r²SCAN+rVV10": {"on_each_member's_sign": {"agree": 2, "disagree": 0}, "on_each_pair's_order": {"agree": 1, "disagree": 0}, "mean_difference": 0.11, "mean_absolute_difference_as_percent_of_the_mean_size": 23.9, "mean_absolute_difference_in_changes_between_members_as_percent_of_their_mean_size": 6.5}, "ωB97M-V against r²SCAN+rVV10": {"on_each_member's_sign": {"agree": 2, "disagree": 0}, "on_each_pair's_order": {"agree": 1, "disagree": 0}, "mean_difference": 0.0, "mean_absolute_difference_as_percent_of_the_mean_size": 6.5, "mean_absolute_difference_in_changes_between_members_as_percent_of_their_mean_size": 9.7}, "RPBE against r²SCAN+rVV10": {"on_each_member's_sign": {"agree": 1, "disagree": 1}, "on_each_pair's_order": {"agree": 1, "disagree": 0}, "mean_difference": 0.49, "mean_absolute_difference_as_percent_of_the_mean_size": 106.5, "mean_absolute_difference_in_changes_between_members_as_percent_of_their_mean_size": 16.1}}}]}